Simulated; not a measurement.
{"formula": "Sc3NiGa3", "space_group": "C2/m", "property": "Bader charges", "method": {"name": "r²SCAN, with Bader's analysis of the density", "program": "our DFT code", "known_error": "In our tests on over 100 crystals, our DFT code's and VASP's mean charges of an element differed by 0.01 e in the median, and by about 0.3 e at most, in perchlorates, where our DFT code's match a calculation with all the electrons."}, "notes": ["Sites are numbered by element in the order of the structure's list, and are given only where an element's atoms differ by 0.05 e or more.", "A Bader charge is not an oxidation state: in a salt it's usually smaller, and in an alloy it also counts how the atoms share the space.", "Our own script averages the atoms' charges, and gives any maximum of the density on a bond between two like atoms of a non-metal or metalloid to those atoms.", "Electrons between the atoms, as in an electride, count as an atom's unless the density has a maximum there."], "structure": {"cell": {"a": 9.976, "b": 4.048, "c": 13.334, "beta": 109.38}, "sites": [["Sc", "4i", 0.0302, 0, 0.3837], ["Sc", "4i", 0.1028, 0, 0.9226], ["Sc", "4i", 0.2371, 0, 0.2345], ["Ni", "4i", 0.2563, 0, 0.6097], ["Ga", "4i", 0.3572, 0, 0.4592], ["Ga", "4i", 0.3854, 0, 0.9232], ["Ga", "4i", 0.4722, 0, 0.7648]], "relaxed_in": "r²SCAN", "starting_structure": "a calculated one from the Alexandria database"}, "values": {"mean_charges_e": {"Sc": 1.54, "Ni": -1.06, "Ga": -1.18}, "charges_of_unlike_sites_e": {"Ga1": -0.6, "Ga2": -1.51, "Ga3": -1.44}, "mean_basin_volumes_Å3": {"Sc": 12.2, "Ni": 18.5, "Ga": 24.0}}, "ground_state": {"method": "r²SCAN", "program": "our DFT code", "energy_above_hull_meV_per_atom": 13, "magnetic_order": "none"}, "run_times": {"this_property": ["Our DFT code, r²SCAN single point with Bader charges (14 atoms, 400 k-points): 28 s on 16 vCPUs (AMD EPYC)."]}}